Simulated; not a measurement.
{"formula": "Fe7Sb10O18Cl8", "space_group": "P-1", "property": "refractive index and optical absorption", "method": {"name": "r²SCAN+U+rVV10 by independent particles, moved to HSE06's gap, without excitons, local fields, phonons or spin–orbit coupling", "program": "dft", "known_error": "We have no test on magnets, and in our tests on 54 other crystals with direct gaps over 1.2 eV, it missed the refractive index measured below the gap by 3% on average."}, "notes": ["In a magnet one shift for all transitions is crude, and those within an ion's own shell, which colour many such crystals, are missing. Local fields would lower the index and the absorption most for light polarised perpendicular to its layers. In our tests on four layered semiconductors, that index less the one within the layers was 0.2 to 0.6 too high, so a large birefringence may be half the real one, and a small one many times too small or of the wrong sign. If p, d or f levels of Sb form a band edge, spin–orbit coupling mixes them, which can brighten a weak or forbidden transition, though not one that parity forbids, and can shrink the spread between polarisations.", "The onsets share the error of HSE06's gap. In our tests on 44 magnetic insulators of 3d metals, HSE06 missed the measured gap, mostly an edge of absorption, by 0.7 eV on average, and was usually too wide.", "Coordinates of k are in the reciprocal axes of the conventional cell.", "The remaining notes are on the crystal's structure and ground state.", "In our tests on oxides, the gap in r²SCAN with a U missed measured ones by 0.5 eV on average, and was about as often too wide as too narrow.", "r²SCAN+U+rVV10 can choose the wrong magnetic order, or give one to a crystal that really has none."], "caution": "Some of these results are doubtful; see the notes after them.", "structure": {"cell": {"a": 9.662, "b": 9.853, "c": 9.884, "alpha": 72.37, "beta": 63.73, "gamma": 65.47}, "sites": [["Fe", "1a", 0, 0, 0], ["Fe", "2i", 0.0179, 0.863, 0.6426], ["Fe", "2i", 0.3384, 0.5871, 0.4691], ["Fe", "2i", 0.3538, 0.7064, 0.7326], ["Sb", "2i", 0.0194, 0.7627, 0.3276], ["Sb", "2i", 0.2974, 0.3442, 0.7962], ["Sb", "2i", 0.3254, 0.481, 0.0921], ["Sb", "2i", 0.3317, 0.9756, 0.4237], ["Sb", "2i", 0.3415, 0.8722, 0.1268], ["O", "2i", 0.0659, 0.0787, 0.5465], ["O", "2i", 0.104, 0.9039, 0.1449], ["O", "2i", 0.2242, 0.0274, 0.2694], ["O", "2i", 0.262, 0.705, 0.2945], ["O", "2i", 0.2658, 0.7972, 0.5564], ["O", "2i", 0.3585, 0.3473, 0.9634], ["O", "2i", 0.4003, 0.4957, 0.6584], ["O", "2i", 0.4398, 0.6146, 0.9128], ["O", "2i", 0.4911, 0.8226, 0.2574], ["Cl", "2i", 0.0294, 0.6093, 0.6354], ["Cl", "2i", 0.0702, 0.7244, 0.9244], ["Cl", "2i", 0.2747, 0.9841, 0.777], ["Cl", "2i", 0.359, 0.3237, 0.4417]], "relaxed_in": "r²SCAN+U+rVV10 (U = 2.5 eV on Fe)", "starting_structure": "a measured one from the Crystallography Open Database"}, "values": {"refractive_index_at_long_wavelengths": 2.08, "electronic_permittivity": 4.33, "refractive_index_at_589_nm": 2.16, "refractive_index_at_589_nm_by_polarisation": {"at 34° from b": 2.11, "at 43° from c": 2.17, "at 50° from c": 2.2}, "birefringence_at_long_wavelengths": 0.071, "birefringence_at_589_nm": 0.087, "abbe_number": null, "onset_of_direct_absorption_at_1_per_μm_eV": 3.33, "onset_above_band_gap_eV": 0.93, "onset_of_direct_absorption_at_10_per_μm_eV": 4.3, "direct_absorption_at_589_nm_per_μm": 0, "efficiency_of_an_ideal_solar_cell_0.5_μm_thick_by_direct_absorption_percent": 4.0}, "ground_state": {"method": "r²SCAN+U+rVV10", "program": "dft", "energy_above_hull_meV_per_atom": 0, "magnetic_order": "ferrimagnetic", "kind_of_order_is_decided_in_this_method": false}, "notes_on_the_results": {"notes": ["Every transition is moved up by 0.43 eV, which makes the least direct gap 2.39 eV, as in HSE06. That is also its band gap.", "The transition across r²SCAN+U+rVV10's least direct gap, at the zone-boundary point k = (0, 0.5, 0.5), is forbidden or nearly so: its Kane energy 2|p|²/m is under 0.01 eV. The first transition at that point whose mean Kane energy is 1 eV or more lies 1.76 eV higher.", "Direct absorption that is under 1 per μm, but can still matter in a thick piece, begins at the least direct gap of 2.39 eV.", "Some polarisation reaches 1 per μm at 2.71 eV, but from 2.90 to 3.24 eV none does, and only at 3.55 eV do they all. The first polarisation lies at 37° from b and the last at 18° from a, 88° apart. In between, the strongest absorption falls back to 0.07 per μm, at 3.05 eV.", "Up to 9 eV, the mean ε₂, smoothed by 0.1 eV, has a peak of 5.3 at 6.5 eV.", "The mean index rises by 0.0709 from 656 to 486 nm, for an Abbe number of 16.4, which doesn't count, since the crystal absorbs at or near those wavelengths.", "Sunlight (AM1.5G) offers 7.6 mA/cm² above the band gap of 2.39 eV, of which a film 500 nm thick on a mirror, with no reflection at its front, absorbs 2.1. With only the radiative loss of a perfect absorber with that gap, a film's efficiency would be 4.0%.", "A weaker band lies below the main absorption, and the onset at 1 per μm may be either's.", "The remaining notes are on the crystal's structure and ground state.", "The magnetic order is undecided, since the lowest states are too close to rank with confidence.", "The gap depends on the order: in r²SCAN+U+rVV10 and on the same k-points, another state, with opposed spins and no net moment, has a gap that is 0.09 eV wider."]}, "run_times": {"this_property": ["HSE06 single point with band energies, 2 runs (43 atoms, 12 k-points, bands at 6 k-points, spin-polarised): 2.0 to 2.5 min each on 32 vCPUs (AMD EPYC).", "PBEsol+U single point, 2 runs (43 atoms, 8 k-points, spin-polarised): 16 to 21 s each on 16 vCPUs (AMD EPYC).", "PBEsol+U search for the lowest filling of the orbitals (43 atoms, 8 k-points, spin-polarised, light settings): 1.8 min on 16 vCPUs (AMD EPYC).", "r²SCAN+U+rVV10 single point with independent-particle optics (43 atoms, 4×4×4 k-mesh, 401 bands, k·p interpolation between the k-points, spin-polarised): 7.5 min on 16 vCPUs (AMD EPYC).", "r²SCAN+U+rVV10 single point with independent-particle optics (43 atoms, 4×4×4 k-mesh, 1 k-point for the optics, 100 empty bands, spin-polarised): 10 min on 16 vCPUs (AMD EPYC).", "Together these used 7.8 vCPU-hours."]}}